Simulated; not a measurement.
{"material": "TiSb on Si(001)", "family": "metallic compounds on silicon and germanium", "design": {"semiconductor": "Si", "face": "(001)", "contact": "TiSb"}, "name": "TiSb on Si(001)", "semiconductor": "Si", "semiconductor_face": "(001)", "contact": "TiSb", "contact_structure": "relaxed from COD 1531830", "contact_space_group": "P6_3/mmc", "spin": "none, so any magnetic order is left out", "terminating_element": null, "segregated_element": null, "method": "Periodic cells of alternating semiconductor and contact, each with two interfaces and its own orientation of the contact, which takes the strain. The learned potential PET-MAD chose each cell's endings and arrangement. Our DFT code then relaxed all but the semiconductor's middle in r²SCAN (PAW, 480 eV). A barrier joins r²SCAN's Fermi level to the bulk's HSE06 band edges through the electrostatic potential in that middle, with spin–orbit coupling in the valence edge. It and the interface energy are means of the cell's two interfaces. The interface energy is against the bulk semiconductor and the strained contact, whose strain energy is the learned potential's, at the chemical potentials given, which are in the middle of any range that is left free, and against the pure element for any added atoms. That with no reservoir has each cell at the potentials that favour it least, of those that the two crystals allow. A relaxation has settled once its forces are under 0.12 eV/Å and the next step promises under 0.03 eV, or once they are under 0.35 eV/Å and two steps have gained under 0.03 eV.", "check_against_measurements": {"summary": "This method failed its comparison with measurements on such contacts. Against published barriers of 12 compound contacts on Si and Ge, half of them sputtered nitrides and most with one reading, it was 0.30 eV off (root mean square). The difference between two contacts was 0.36 eV off, which is worse than the 0.26 eV of predicting none, and had the right sign in only 7 of 18 pairs that differ by 0.2 eV or more. Three of the nitrides, including the worst miss, had an amorphous layer at the interface, which the calculation lacks, but it fails without them too. SiGe and interface energies are unchecked. So these values are this method's, and aren't known to be a real contact's.", "properties": {}}, "notes": ["every interface is clean and at 0 K; the search lets the outer 3 to 4 Å of each crystal mix, which for a reactive metal can take up most or all of the contact, as that may be only 11 Å thick", "the search is short and can miss the lowest arrangement, and the barriers have no image lowering or band bending", "the k-mesh is shifted to leave out the zone's centre, so states at a band's very edge aren't sampled; a negative barrier means that the Fermi level lies in the band, and its size is rough", "VASP supplied the band edges' small steps from the k-mesh to the true extrema, and the spin–orbit shift"], "electron_barrier_eV": 0.4, "hole_barrier_eV": 0.72, "hse06_band_gap_eV": 1.12, "interface_energy_J_per_m2": 0.75, "interface_energy_with_no_reservoir_J_per_m2": 1.07, "values_are": "means over the cells", "cells_without_a_result": 0, "barrier_standard_error_eV": 0.1, "barrier_standard_error_is": "from these cells' scatter", "chemical_potentials_against_the_elements_eV": {"Si": 0.0, "Ti": -0.58, "Sb": -0.58}, "cells": [{"contact_face": "(10-10)", "contact_strains_percent": [-5.2, -6.6], "area_angstrom2": 88.8, "formula": "Sb24Si96Ti35", "electron_barrier_eV": 0.3, "hole_barrier_eV": 0.82, "interface_energy_J_per_m2": 0.53, "rough_electron_barriers_at_the_semiconductors_upper_and_lower_faces_from_the_field_in_its_middle_eV": [0.24, 0.36], "k_mesh": [4, 2, 1], "largest_force_eV_per_angstrom": 0.061, "relaxation_settled": true, "thickest_mixed_layer_angstrom": 0.9, "contact_atoms": 59, "contact_atoms_over_3.6_angstrom_from_the_semiconductors": 32, "structure_from_the_learned_potential": {"lattice_angstrom": [[7.693, 0.0, 0.0], [0.0, 11.539, 0.0], [-1.936, 2.749, 34.203]], "species": ["Sb", "Sb", "Sb", "Sb", "Sb", "Sb", "Sb", "Sb", "Ti", "Ti", "Ti", "Ti", "Ti", "Ti", "Ti", "Ti", "Si", "Si", "Si", "Si", "Si", "Si", "Si", "Ti", "Si", "Si", "Si", "Si", "Si", "Si", "Si", "Si", "Si", "Si", "Si", "Si", "Si", "Si", "Si", "Si", "Si", "Si", "Si", "Si", "Si", "Si", "Si", "Si", "Si", "Si", "Si", "Si", "Si", "Si", "Si", "Si", "Si", "Si", "Si", "Si", "Si", "Si", "Si", "Si", "Si", "Si", "Si", "Si", "Si", "Si", "Si", "Si", "Si", "Si", "Si", "Si", "Si", "Si", "Si", "Si", "Si", "Si", "Si", "Si", "Si", "Si", "Si", "Si", "Si", "Si", "Si", "Si", "Si", "Si", "Si", "Si", "Si", "Si", "Si", "Si", "Si", "Si", "Si", "Si", "Si", "Si", "Si", "Si", "Ti", "Ti", "Si", "Si", "Si", "Si", "Si", "Ti", "Ti", "Ti", "Ti", "Ti", "Ti", "Ti", "Ti", "Sb", "Sb", "Sb", "Sb", "Sb", "Sb", "Sb", "Sb", "Ti", "Ti", "Ti", "Ti", "Ti", "Ti", "Ti", "Ti", "Sb", "Sb", "Sb", "Sb", "Sb", "Sb", "Sb", "Sb", "Ti", "Ti", "Ti", "Ti", "Ti", "Ti", "Ti", "Ti"], "cartesian_positions_angstrom": [[1.922, 8.373, -13.928], [5.782, 8.375, -13.929], [1.919, 2.632, -14.014], [5.782, 2.637, -14.022], [0.005, 11.599, -13.1], [3.852, 5.896, -13.036], [0.007, 5.879, -13.023], [3.852, 0.069, -12.871], [1.936, 9.992, -11.637], [5.77, 9.993, -11.636], [1.816, 1.397, -11.421], [5.889, 1.399, -11.426], [1.956, 4.22, -11.742], [5.756, 4.219, -11.744], [1.932, 6.992, -11.223], [5.775, 6.992, -11.225], [3.85, 8.797, -10.422], [0.002, 2.87, -10.342], [0.007, 11.289, -10.427], [3.851, 2.765, -10.512], [0.005, 8.775, -10.429], [0.004, 5.388, -10.079], [3.852, 5.433, -10.093], [3.852, 11.552, -9.678], [1.99, 1.974, -8.924], [5.722, 1.98, -8.927], [5.762, 9.601, -8.983], [1.949, 9.593, -8.982], [5.764, 5.782, -8.71], [1.938, 5.779, -8.71], [5.74, 0.014, -7.536], [1.963, 0.01, -7.535], [1.945, 3.807, -7.451], [5.754, 3.811, -7.452], [5.757, 7.77, -7.474], [1.939, 7.765, -7.472], [3.851, -0.006, -6.115], [3.85, 3.841, -6.094], [3.849, 7.704, -6.112], [0.002, -0.002, -6.167], [0.001, 3.832, -6.117], [-0.0, 7.708, -6.128], [3.846, 1.923, -4.76], [3.846, 5.77, -4.76], [3.846, 9.616, -4.76], [0.0, 1.923, -4.76], [0.0, 5.77, -4.76], [0.0, 9.616, -4.76], [5.77, 9.616, -3.4], [5.77, 1.923, -3.4], [5.77, 5.77, -3.4], [1.923, 9.616, -3.4], [1.923, 1.923, -3.4], [1.923, 5.77, -3.4], [5.77, 11.539, -2.04], [5.77, 3.846, -2.04], [5.77, 7.693, -2.04], [1.923, 11.539, -2.04], [1.923, 3.846, -2.04], [1.923, 7.693, -2.04], [0.0, 7.693, -0.68], [0.0, 0.0, -0.68], [0.0, 3.846, -0.68], [3.846, 7.693, -0.68], [3.846, 0.0, -0.68], [3.846, 3.846, -0.68], [0.0, 9.616, 0.68], [0.0, 1.923, 0.68], [0.0, 5.77, 0.68], [3.846, 9.616, 0.68], [3.846, 1.923, 0.68], [3.846, 5.77, 0.68], [1.923, 5.77, 2.04], [1.923, 9.616, 2.04], [1.923, 1.923, 2.04], [5.77, 5.77, 2.04], [5.77, 9.616, 2.04], [5.77, 1.923, 2.04], [1.923, 7.693, 3.4], [1.923, 11.539, 3.4], [1.923, 3.846, 3.4], [5.77, 7.693, 3.4], [5.77, 11.539, 3.4], [5.77, 3.846, 3.4], [3.846, 3.846, 4.76], [3.846, 7.693, 4.76], [3.846, 0.0, 4.76], [0.0, 3.846, 4.76], [0.0, 7.693, 4.76], [0.0, 0.0, 4.76], [3.851, 5.768, 6.086], [3.84, 9.619, 6.206], [3.844, 1.915, 6.089], [7.697, 5.771, 6.079], [7.688, 9.604, 6.197], [7.69, 1.931, 6.048], [5.793, 1.915, 7.382], [1.894, 1.916, 7.383], [5.77, 9.605, 7.617], [1.909, 9.607, 7.619], [5.778, 5.727, 7.445], [1.923, 5.728, 7.444], [6.064, 11.658, 8.852], [1.621, 11.661, 8.855], [5.822, 7.595, 8.924], [5.817, 3.773, 8.798], [1.88, 3.776, 8.798], [1.869, 7.594, 8.924], [3.853, 5.491, 9.581], [0.003, 5.598, 9.642], [3.843, 11.844, 9.715], [3.836, 2.726, 10.352], [3.839, 8.118, 10.295], [7.682, 8.347, 10.458], [7.682, 2.814, 10.345], [2.09, 9.934, 10.777], [1.867, 1.259, 11.354], [5.587, 9.935, 10.779], [5.809, 1.262, 11.352], [5.79, 7.025, 11.524], [1.886, 7.023, 11.52], [1.942, 4.078, 11.325], [5.734, 4.078, 11.328], [7.682, 11.083, 12.515], [3.837, 11.134, 12.662], [7.683, 5.441, 12.721], [3.836, 5.468, 12.714], [5.744, 8.698, 13.667], [1.917, 2.748, 13.761], [1.933, 8.702, 13.656], [5.762, 2.741, 13.765], [7.685, 4.092, 15.252], [7.695, 9.894, 15.232], [3.843, 4.094, 15.248], [3.83, 9.884, 15.306], [7.697, 7.067, 14.852], [7.694, 1.158, 14.83], [3.831, 7.052, 14.874], [3.836, 1.18, 14.896], [1.912, 5.72, 16.407], [1.903, 11.502, 16.456], [5.768, 5.741, 16.383], [5.775, 11.481, 16.427], [7.689, 8.279, 17.465], [7.701, 2.467, 17.46], [3.832, 8.259, 17.491], [3.82, 2.479, 17.478], [5.768, 4.114, 18.572], [5.762, 9.887, 18.622], [1.91, 4.1, 18.65], [1.917, 9.899, 18.626], [5.772, 6.985, 19.009], [5.766, 1.176, 18.999], [1.905, 6.977, 19.021], [1.913, 1.208, 19.092]]}, "structure_relaxed_in_r2scan": {"lattice_angstrom": [[7.693, 0.0, 0.0], [0.0, 11.539, 0.0], [-1.929, 2.785, 34.194]], "species": ["Sb", "Sb", "Sb", "Sb", "Sb", "Sb", "Sb", "Sb", "Ti", "Ti", "Ti", "Ti", "Ti", "Ti", "Ti", "Ti", "Si", "Si", "Si", "Si", "Si", "Si", "Si", "Ti", "Si", "Si", "Si", "Si", "Si", "Si", "Si", "Si", "Si", "Si", "Si", "Si", "Si", "Si", "Si", "Si", "Si", "Si", "Si", "Si", "Si", "Si", "Si", "Si", "Si", "Si", "Si", "Si", "Si", "Si", "Si", "Si", "Si", "Si", "Si", "Si", "Si", "Si", "Si", "Si", "Si", "Si", "Si", "Si", "Si", "Si", "Si", "Si", "Si", "Si", "Si", "Si", "Si", "Si", "Si", "Si", "Si", "Si", "Si", "Si", "Si", "Si", "Si", "Si", "Si", "Si", "Si", "Si", "Si", "Si", "Si", "Si", "Si", "Si", "Si", "Si", "Si", "Si", "Si", "Si", "Si", "Si", "Si", "Si", "Ti", "Ti", "Si", "Si", "Si", "Si", "Si", "Ti", "Ti", "Ti", "Ti", "Ti", "Ti", "Ti", "Ti", "Sb", "Sb", "Sb", "Sb", "Sb", "Sb", "Sb", "Sb", "Ti", "Ti", "Ti", "Ti", "Ti", "Ti", "Ti", "Ti", "Sb", "Sb", "Sb", "Sb", "Sb", "Sb", "Sb", "Sb", "Ti", "Ti", "Ti", "Ti", "Ti", "Ti", "Ti", "Ti"], "cartesian_positions_angstrom": [[1.895, 8.46, -13.977], [5.799, 8.453, -13.98], [1.884, 2.811, -13.97], [5.81, 2.81, -13.981], [-0.0, 11.431, -13.177], [3.844, 5.923, -13.1], [0.001, 5.636, -13.095], [3.846, 0.022, -12.823], [1.998, 9.944, -11.547], [5.696, 9.945, -11.549], [1.745, 1.413, -11.454], [5.947, 1.414, -11.459], [2.183, 4.28, -11.556], [5.509, 4.278, -11.564], [1.732, 7.012, -11.321], [5.96, 7.011, -11.324], [3.847, 8.516, -10.513], [-0.002, 3.018, -10.601], [-0.001, 11.317, -10.585], [3.846, 2.554, -10.442], [-0.0, 8.812, -10.326], [-0.001, 5.401, -10.243], [3.846, 5.867, -10.101], [3.85, 11.437, -9.784], [1.964, 1.92, -8.977], [5.729, 1.923, -8.979], [5.651, 9.534, -8.967], [2.043, 9.535, -8.966], [5.803, 5.806, -8.754], [1.889, 5.805, -8.753], [5.699, -0.018, -7.527], [1.994, -0.019, -7.526], [1.939, 3.79, -7.512], [5.753, 3.792, -7.512], [5.757, 7.745, -7.44], [1.936, 7.744, -7.44], [3.847, -0.009, -6.089], [3.846, 3.837, -6.128], [3.847, 7.705, -6.084], [-0.0, -0.003, -6.195], [-0.0, 3.831, -6.142], [0.001, 7.716, -6.101], [3.846, 1.923, -4.76], [3.846, 5.77, -4.76], [3.846, 9.616, -4.76], [0.0, 1.923, -4.76], [0.0, 5.77, -4.76], [0.0, 9.616, -4.76], [5.77, 9.616, -3.4], [5.77, 1.923, -3.4], [5.77, 5.77, -3.4], [1.923, 9.616, -3.4], [1.923, 1.923, -3.4], [1.923, 5.77, -3.4], [5.77, 11.539, -2.04], [5.77, 3.846, -2.04], [5.77, 7.693, -2.04], [1.923, 11.539, -2.04], [1.923, 3.846, -2.04], [1.923, 7.693, -2.04], [0.0, 7.693, -0.68], [0.0, 0.0, -0.68], [0.0, 3.846, -0.68], [3.846, 7.693, -0.68], [3.846, 0.0, -0.68], [3.846, 3.846, -0.68], [0.0, 9.616, 0.68], [0.0, 1.923, 0.68], [0.0, 5.77, 0.68], [3.846, 9.616, 0.68], [3.846, 1.923, 0.68], [3.846, 5.77, 0.68], [1.923, 5.77, 2.04], [1.923, 9.616, 2.04], [1.923, 1.923, 2.04], [5.77, 5.77, 2.04], [5.77, 9.616, 2.04], [5.77, 1.923, 2.04], [1.923, 7.693, 3.4], [1.923, 11.539, 3.4], [1.923, 3.846, 3.4], [5.77, 7.693, 3.4], [5.77, 11.539, 3.4], [5.77, 3.846, 3.4], [3.846, 3.846, 4.76], [3.846, 7.693, 4.76], [3.846, 0.0, 4.76], [0.0, 3.846, 4.76], [0.0, 7.693, 4.76], [0.0, 0.0, 4.76], [3.847, 5.774, 6.081], [3.848, 9.632, 6.189], [3.847, 1.899, 6.138], [7.694, 5.769, 6.079], [7.692, 9.591, 6.17], [7.693, 1.947, 6.066], [5.811, 1.904, 7.453], [1.882, 1.904, 7.453], [5.779, 9.627, 7.583], [1.914, 9.623, 7.58], [5.772, 5.757, 7.428], [1.922, 5.752, 7.428], [6.508, 11.593, 8.764], [1.183, 11.589, 8.757], [5.79, 7.628, 8.901], [5.779, 3.814, 8.814], [1.911, 3.812, 8.818], [1.902, 7.625, 8.899], [3.847, 5.597, 9.52], [-0.001, 5.677, 9.565], [3.849, 11.865, 9.962], [3.847, 2.7, 10.373], [3.846, 8.149, 10.294], [7.692, 8.506, 10.412], [7.69, 3.057, 10.284], [2.147, 10.02, 10.669], [1.722, 1.302, 11.053], [5.546, 10.02, 10.675], [5.968, 1.302, 11.069], [5.883, 7.104, 11.426], [1.808, 7.097, 11.421], [2.043, 4.112, 11.342], [5.648, 4.116, 11.336], [7.694, 11.16, 12.474], [3.844, 11.31, 12.596], [7.69, 5.487, 12.605], [3.847, 5.663, 12.612], [5.753, 8.683, 13.631], [1.926, 2.6, 13.618], [1.935, 8.692, 13.594], [5.762, 2.619, 13.625], [7.704, 4.109, 14.973], [7.723, 9.953, 15.089], [3.829, 4.113, 14.928], [3.812, 9.934, 15.153], [7.709, 7.072, 14.86], [7.683, 1.23, 14.935], [3.822, 7.083, 14.918], [3.853, 1.248, 15.023], [1.918, 5.598, 16.349], [1.906, 11.495, 16.422], [5.767, 5.602, 16.26], [5.782, 11.395, 16.366], [7.71, 8.389, 17.374], [7.727, 2.679, 17.43], [3.821, 8.395, 17.416], [3.802, 2.719, 17.438], [5.776, 4.193, 18.708], [5.773, 9.902, 18.666], [1.908, 4.152, 18.869], [1.909, 9.934, 18.635], [5.775, 6.998, 18.698], [5.754, 1.232, 18.746], [1.911, 7.011, 18.865], [1.924, 1.27, 18.985]]}}, {"contact_face": "(10-11)", "contact_strains_percent": [4.5, -1.8], "area_angstrom2": 88.8, "formula": "Sb30Si108Ti29", "electron_barrier_eV": 0.5, "hole_barrier_eV": 0.62, "interface_energy_J_per_m2": 0.97, "rough_electron_barriers_at_the_semiconductors_upper_and_lower_faces_from_the_field_in_its_middle_eV": [0.35, 0.65], "k_mesh": [4, 2, 1], "largest_force_eV_per_angstrom": 0.099, "relaxation_settled": true, "thickest_mixed_layer_angstrom": 0.9, "contact_atoms": 59, "contact_atoms_over_3.6_angstrom_from_the_semiconductors": 39, "structure_from_the_learned_potential": {"lattice_angstrom": [[-7.693, 0.0, 0.0], [-3.846, -11.539, 0.0], [-3.094, 2.375, 39.828]], "species": ["Sb", "Sb", "Sb", "Ti", "Ti", "Ti", "Sb", "Ti", "Sb", "Sb", "Ti", "Ti", "Sb", "Sb", "Sb", "Si", "Si", "Si", "Si", "Si", "Si", "Si", "Si", "Si", "Si", "Si", "Si", "Si", "Si", "Si", "Si", "Si", "Si", "Si", "Si", "Si", "Si", "Si", "Si", "Si", "Si", "Si", "Si", "Si", "Si", "Si", "Si", "Si", "Si", "Si", "Si", "Si", "Si", "Si", "Si", "Si", "Si", "Si", "Si", "Si", "Si", "Si", "Si", "Si", "Si", "Si", "Si", "Si", "Si", "Si", "Si", "Si", "Si", "Si", "Si", "Si", "Si", "Si", "Si", "Si", "Si", "Si", "Si", "Si", "Si", "Si", "Si", "Si", "Si", "Si", "Si", "Si", "Si", "Si", "Si", "Si", "Si", "Si", "Si", "Si", "Si", "Si", "Si", "Si", "Si", "Si", "Si", "Si", "Si", "Si", "Si", "Si", "Si", "Si", "Si", "Si", "Si", "Si", "Ti", "Si", "Si", "Si", "Si", "Si", "Ti", "Sb", "Sb", "Sb", "Ti", "Ti", "Ti", "Sb", "Sb", "Sb", "Ti", "Ti", "Ti", "Sb", "Sb", "Sb", "Ti", "Ti", "Ti", "Sb", "Sb", "Sb", "Ti", "Ti", "Ti", "Sb", "Sb", "Sb", "Ti", "Ti", "Ti", "Sb", "Sb", "Sb", "Ti", "Ti", "Ti", "Sb", "Sb", "Sb", "Ti", "Ti", "Ti"], "cartesian_positions_angstrom": [[-7.423, -3.295, -16.865], [-6.187, -7.141, -16.71], [-4.827, -10.949, -16.695], [-3.711, -6.493, -15.563], [-5.038, -2.679, -15.505], [-10.027, -10.442, -15.396], [-2.594, -2.062, -14.208], [-7.663, -3.414, -14.135], [-8.99, -6.094, -14.108], [-7.713, -9.84, -13.964], [-6.366, -7.395, -13.914], [-5.172, -11.194, -13.902], [-3.859, -8.641, -13.768], [-5.226, -4.804, -13.714], [-6.462, -0.983, -13.65], [-1.869, -4.071, -12.587], [-6.939, -11.432, -11.636], [-7.501, -3.734, -11.555], [-3.933, -3.991, -11.568], [-7.028, -7.653, -11.478], [-4.433, -11.5, -11.474], [-4.559, -7.751, -11.402], [-3.844, -1.877, -10.414], [-7.552, -9.593, -10.235], [-7.578, -5.712, -10.232], [-7.776, -1.869, -10.182], [-3.87, -5.84, -10.171], [-3.96, -9.633, -10.135], [-9.583, -9.606, -8.965], [-5.758, -1.831, -8.953], [-9.559, -5.809, -8.908], [-2.005, -1.966, -8.857], [-5.749, -5.733, -8.763], [-5.789, -9.633, -8.691], [-9.586, -7.715, -7.529], [-9.604, -11.498, -7.532], [-5.748, -3.754, -7.509], [-1.939, -3.888, -7.507], [-1.956, -0.06, -7.44], [-5.767, -7.666, -7.414], [-7.703, -7.694, -6.106], [-7.69, -3.835, -6.149], [-3.811, -7.693, -6.124], [-3.845, -3.844, -6.124], [-3.873, -0.002, -6.109], [0.008, -0.009, -6.138], [-7.693, -5.77, -4.76], [-7.693, -1.923, -4.76], [-3.846, -5.77, -4.76], [-3.846, -1.923, -4.76], [-7.693, -9.616, -4.76], [-3.846, -9.616, -4.76], [-5.77, -9.616, -3.4], [-5.77, -5.77, -3.4], [-9.616, -9.616, -3.4], [-1.923, -5.77, -3.4], [-1.923, -1.923, -3.4], [-5.77, -1.923, -3.4], [-5.77, -7.693, -2.04], [-5.77, -3.846, -2.04], [-9.616, -7.693, -2.04], [-1.923, -3.846, -2.04], [-1.923, 0.0, -2.04], [-5.77, 0.0, -2.04], [0.0, 0.0, -0.68], [-3.846, -7.693, -0.68], [-3.846, 0.0, -0.68], [-7.693, -7.693, -0.68], [-7.693, -3.846, -0.68], [-3.846, -3.846, -0.68], [-3.846, -9.616, 0.68], [-3.846, -5.77, 0.68], [-7.693, -9.616, 0.68], [-7.693, -5.77, 0.68], [-7.693, -1.923, 0.68], [-3.846, -1.923, 0.68], [-5.77, -1.923, 2.04], [-9.616, -9.616, 2.04], [-1.923, -1.923, 2.04], [-5.77, -9.616, 2.04], [-5.77, -5.77, 2.04], [-1.923, -5.77, 2.04], [-5.77, 0.0, 3.4], [-9.616, -7.693, 3.4], [-1.923, 0.0, 3.4], [-5.77, -7.693, 3.4], [-5.77, -3.846, 3.4], [-1.923, -3.846, 3.4], [-3.846, -3.846, 4.76], [-3.846, 0.0, 4.76], [-7.693, -3.846, 4.76], [0.0, 0.0, 4.76], [-3.846, -7.693, 4.76], [-7.693, -7.693, 4.76], [-3.841, -1.911, 6.139], [-7.698, -9.622, 6.147], [-7.72, -1.919, 6.098], [-3.811, -9.613, 6.122], [-3.866, -5.774, 6.114], [-7.7, -5.781, 6.119], [-5.735, -9.63, 7.425], [-5.812, -1.87, 7.451], [-5.783, -5.734, 7.468], [-9.634, -5.812, 7.474], [-1.908, -1.971, 7.497], [-9.616, -9.622, 7.583], [-5.71, -7.713, 8.747], [-1.8, 0.008, 8.778], [-5.879, -3.76, 8.792], [-1.956, -3.934, 8.861], [-9.623, -7.652, 8.971], [-5.846, -0.051, 8.978], [-3.721, -0.054, 10.092], [-3.961, -3.861, 10.105], [-7.537, -7.679, 10.215], [-7.736, -3.926, 10.241], [-3.954, -7.753, 10.332], [-3.974, -11.492, 10.5], [-9.58, -9.617, 10.708], [-7.024, -9.691, 11.371], [-3.298, -1.986, 11.371], [-4.597, -5.712, 11.38], [-0.732, -2.058, 11.56], [-7.062, -5.784, 11.605], [-4.488, -9.505, 12.252], [-9.678, -8.73, 13.39], [-3.276, -5.082, 13.509], [-4.577, -1.238, 13.545], [-2.017, -2.548, 13.769], [-7.212, -10.225, 13.87], [-8.348, -6.27, 13.882], [-5.921, -7.736, 13.952], [-0.855, -0.064, 13.998], [-7.145, -3.806, 13.959], [-9.929, -10.893, 15.139], [-3.51, -7.23, 15.301], [-4.768, -3.38, 15.294], [-7.504, -10.425, 16.606], [-8.749, -6.533, 16.581], [-2.313, -2.773, 16.568], [-1.097, -0.291, 16.745], [-6.24, -7.938, 16.69], [-7.437, -4.068, 16.669], [-3.698, -9.356, 17.03], [-4.937, -5.513, 17.072], [-6.195, -1.572, 16.948], [-3.753, -1.095, 18.326], [-8.949, -8.677, 18.333], [-2.507, -4.909, 18.402], [-1.279, -0.452, 19.556], [-6.403, -8.122, 19.52], [-7.644, -4.29, 19.499], [-6.428, -1.784, 19.742], [-3.864, -9.524, 19.807], [-5.14, -5.668, 19.855], [-9.004, -10.869, 20.084], [-2.632, -7.049, 20.216], [-3.914, -3.193, 20.146], [-1.35, -2.664, 21.306], [-6.503, -10.226, 21.333], [-7.773, -6.404, 21.33], [-6.618, -1.958, 22.552], [-4.028, -9.691, 22.601], [-5.312, -5.873, 22.651], [-4.124, -3.363, 22.971], [-9.168, -11.061, 22.904], [-2.768, -7.276, 23.11]]}, "structure_relaxed_in_r2scan": {"lattice_angstrom": [[-7.693, 0.0, 0.0], [-3.846, -11.539, 0.0], [-3.09, 2.36, 39.831]], "species": ["Sb", "Sb", "Sb", "Ti", "Ti", "Ti", "Sb", "Ti", "Sb", "Sb", "Ti", "Ti", "Sb", "Sb", "Sb", "Si", "Si", "Si", "Si", "Si", "Si", "Si", "Si", "Si", "Si", "Si", "Si", "Si", "Si", "Si", "Si", "Si", "Si", "Si", "Si", "Si", "Si", "Si", "Si", "Si", "Si", "Si", "Si", "Si", "Si", "Si", "Si", "Si", "Si", "Si", "Si", "Si", "Si", "Si", "Si", "Si", "Si", "Si", "Si", "Si", "Si", "Si", "Si", "Si", "Si", "Si", "Si", "Si", "Si", "Si", "Si", "Si", "Si", "Si", "Si", "Si", "Si", "Si", "Si", "Si", "Si", "Si", "Si", "Si", "Si", "Si", "Si", "Si", "Si", "Si", "Si", "Si", "Si", "Si", "Si", "Si", "Si", "Si", "Si", "Si", "Si", "Si", "Si", "Si", "Si", "Si", "Si", "Si", "Si", "Si", "Si", "Si", "Si", "Si", "Si", "Si", "Si", "Si", "Ti", "Si", "Si", "Si", "Si", "Si", "Ti", "Sb", "Sb", "Sb", "Ti", "Ti", "Ti", "Sb", "Sb", "Sb", "Ti", "Ti", "Ti", "Sb", "Sb", "Sb", "Ti", "Ti", "Ti", "Sb", "Sb", "Sb", "Ti", "Ti", "Ti", "Sb", "Sb", "Sb", "Ti", "Ti", "Ti", "Sb", "Sb", "Sb", "Ti", "Ti", "Ti", "Sb", "Sb", "Sb", "Ti", "Ti", "Ti"], "cartesian_positions_angstrom": [[-7.453, -3.267, -16.849], [-6.191, -7.131, -16.721], [-4.821, -10.952, -16.712], [-3.726, -6.492, -15.54], [-5.042, -2.662, -15.51], [-10.045, -10.452, -15.384], [-2.61, -2.064, -14.232], [-7.661, -3.402, -14.139], [-8.986, -6.104, -14.145], [-7.694, -9.845, -14.008], [-6.391, -7.429, -13.939], [-5.124, -11.212, -13.928], [-3.853, -8.658, -13.735], [-5.24, -4.791, -13.704], [-6.426, -0.997, -13.644], [-1.856, -4.064, -12.592], [-6.927, -11.453, -11.616], [-7.513, -3.739, -11.539], [-3.919, -3.994, -11.574], [-6.987, -7.644, -11.476], [-4.5, -11.492, -11.451], [-4.545, -7.767, -11.368], [-3.852, -1.878, -10.409], [-7.555, -9.593, -10.248], [-7.566, -5.719, -10.231], [-7.787, -1.86, -10.186], [-3.862, -5.846, -10.168], [-3.966, -9.651, -10.111], [-9.578, -9.612, -8.961], [-5.766, -1.837, -8.953], [-9.55, -5.819, -8.91], [-2.011, -1.975, -8.858], [-5.743, -5.736, -8.758], [-5.805, -9.634, -8.686], [-9.589, -7.721, -7.529], [-9.605, -11.505, -7.533], [-5.744, -3.759, -7.508], [-1.933, -3.896, -7.511], [-1.966, -0.064, -7.442], [-5.772, -7.67, -7.41], [-7.708, -7.692, -6.104], [-7.687, -3.836, -6.146], [-3.814, -7.693, -6.123], [-3.84, -3.844, -6.124], [-3.877, -0.003, -6.106], [0.004, -0.01, -6.141], [-7.693, -5.77, -4.76], [-7.693, -1.923, -4.76], [-3.846, -5.77, -4.76], [-3.846, -1.923, -4.76], [-7.693, -9.616, -4.76], [-3.846, -9.616, -4.76], [-5.77, -9.616, -3.4], [-5.77, -5.77, -3.4], [-9.616, -9.616, -3.4], [-1.923, -5.77, -3.4], [-1.923, -1.923, -3.4], [-5.77, -1.923, -3.4], [-5.77, -7.693, -2.04], [-5.77, -3.846, -2.04], [-9.616, -7.693, -2.04], [-1.923, -3.846, -2.04], [-1.923, 0.0, -2.04], [-5.77, 0.0, -2.04], [0.0, 0.0, -0.68], [-3.846, -7.693, -0.68], [-3.846, 0.0, -0.68], [-7.693, -7.693, -0.68], [-7.693, -3.846, -0.68], [-3.846, -3.846, -0.68], [-3.846, -9.616, 0.68], [-3.846, -5.77, 0.68], [-7.693, -9.616, 0.68], [-7.693, -5.77, 0.68], [-7.693, -1.923, 0.68], [-3.846, -1.923, 0.68], [-5.77, -1.923, 2.04], [-9.616, -9.616, 2.04], [-1.923, -1.923, 2.04], [-5.77, -9.616, 2.04], [-5.77, -5.77, 2.04], [-1.923, -5.77, 2.04], [-5.77, 0.0, 3.4], [-9.616, -7.693, 3.4], [-1.923, 0.0, 3.4], [-5.77, -7.693, 3.4], [-5.77, -3.846, 3.4], [-1.923, -3.846, 3.4], [-3.846, -3.846, 4.76], [-3.846, 0.0, 4.76], [-7.693, -3.846, 4.76], [0.0, 0.0, 4.76], [-3.846, -7.693, 4.76], [-7.693, -7.693, 4.76], [-3.842, -1.911, 6.142], [-7.712, -9.618, 6.151], [-7.728, -1.92, 6.095], [-3.8, -9.612, 6.122], [-3.874, -5.772, 6.117], [-7.695, -5.78, 6.12], [-5.734, -9.617, 7.407], [-5.823, -1.882, 7.446], [-5.786, -5.725, 7.487], [-9.636, -5.794, 7.464], [-1.909, -1.965, 7.502], [-9.622, -9.612, 7.602], [-5.713, -7.707, 8.746], [-1.815, 0.02, 8.759], [-5.894, -3.749, 8.817], [-1.96, -3.927, 8.862], [-9.626, -7.624, 8.974], [-5.884, -0.062, 8.97], [-3.747, -0.028, 10.059], [-3.959, -3.836, 10.111], [-7.527, -7.681, 10.218], [-7.762, -3.919, 10.27], [-3.975, -7.759, 10.353], [-4.026, -11.454, 10.504], [-9.604, -9.603, 10.704], [-6.983, -9.696, 11.37], [-3.301, -1.944, 11.336], [-4.605, -5.696, 11.376], [-0.804, -2.021, 11.543], [-7.069, -5.799, 11.618], [-4.448, -9.498, 12.283], [-9.645, -8.77, 13.418], [-3.278, -5.071, 13.524], [-4.51, -1.218, 13.557], [-1.974, -2.563, 13.811], [-7.17, -10.178, 13.897], [-8.347, -6.265, 13.894], [-5.907, -7.711, 14.003], [-0.843, -0.069, 14.03], [-7.131, -3.831, 14.021], [-9.906, -10.935, 15.165], [-3.482, -7.248, 15.284], [-4.743, -3.362, 15.321], [-7.473, -10.455, 16.611], [-8.718, -6.568, 16.595], [-2.289, -2.776, 16.592], [-1.078, -0.29, 16.77], [-6.204, -7.987, 16.748], [-7.442, -4.092, 16.738], [-3.648, -9.364, 17.038], [-4.914, -5.529, 17.075], [-6.19, -1.591, 16.995], [-3.732, -1.095, 18.338], [-8.895, -8.703, 18.337], [-2.466, -4.922, 18.396], [-1.254, -0.465, 19.57], [-6.383, -8.13, 19.555], [-7.632, -4.298, 19.546], [-6.405, -1.813, 19.776], [-3.859, -9.532, 19.803], [-5.124, -5.678, 19.869], [-9.002, -10.882, 20.074], [-2.607, -7.066, 20.179], [-3.898, -3.208, 20.127], [-1.373, -2.649, 21.332], [-6.517, -10.266, 21.319], [-7.786, -6.414, 21.35], [-6.618, -1.971, 22.566], [-4.038, -9.695, 22.588], [-5.299, -5.886, 22.659], [-4.108, -3.361, 22.936], [-9.184, -11.054, 22.879], [-2.751, -7.271, 23.05]]}}], "notes_on_the_results": {"notes": ["the search could add or remove atoms at the chemical potentials given, as if from a reservoir, and the interface energy includes what that gained; had the two crystals been their only source, with pure elements left over, the same cells would give 1.07 J/m², or less if those elements reacted in turn"]}, "run_times": ["structure search with the learned potential PET-MAD, 2 runs (155 to 167 atoms): 603 to 630 s each on 16 vCPUs (AMD EPYC).", "r²SCAN relaxation in our DFT code, 2 runs (155 to 167 atoms): 159 to 383 s each on 16 vCPUs (AMD EPYC).", "r²SCAN single point in our DFT code (155 atoms): 412 s on 16 vCPUs (AMD EPYC).", "r²SCAN single point in our DFT code (167 atoms): 96 s on 16 vCPUs (AMD EPYC)."]}